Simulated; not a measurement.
{"formula": "Bi2Ga4O9", "space_group": "Pbam", "property": "the elastic constants, and the bulk, shear and Young's moduli", "method": {"name": "small strains, starting from the crystal as relaxed in revTPSS", "program": "VASP 6.6.1", "run_in": "revTPSS", "as_run": ["VASP strained the relaxed crystal, in revTPSS."], "in_general": "The cell is strained slightly along each independent direction, its atoms are relaxed, and the elastic constants are read from the stresses, in the ground state's own method and magnetic order. The moduli are Hill's means for a dense polycrystal at 0 K. They say how a perfect crystal gives at first, and nothing of when it yields or breaks. Our DFT code, VASP or ABINIT gives the forces and stresses, and our own scripts fit the constants to them. Outside our DFT code they also relax the atoms, and they correct VASP's stress for its cutoff."}, "notes": ["VASP strained the relaxed crystal, in revTPSS."], "structure": {"cell": {"a": 7.953, "b": 8.375, "c": 5.95}, "sites": [["Bi", "4g", 0.1711, 0.329, 0], ["Ga", "4e", 0, 0, 0.2571], ["Ga", "4h", 0.1481, 0.6655, 0.5], ["O", "2d", 0, 0.5, 0.5], ["O", "4g", 0.1508, 0.067, 0], ["O", "4h", 0.1305, 0.0956, 0.5], ["O", "8i", 0.129, 0.7927, 0.2404]], "relaxed_in": "revTPSS", "starting_structure": "a measured one from the Crystallography Open Database"}, "values": {"bulk_modulus_in_GPa": 91, "shear_modulus_in_GPa": 50, "Young's_modulus_in_GPa": 127}, "notes_on_the_results": {"notes": ["Elastic constants in GPa (atoms relaxed under strains of about 1%, x along a and y in the plane of a and b): C₁₁ = 120, C₁₂ = 67.6, C₁₃ = 54.5, C₂₂ = 149, C₂₃ = 62.8, C₃₃ = 197, C₄₄ = 60.3, C₅₅ = 38.5, C₆₆ = 69.0.", "A polycrystal, by Hill's mean: bulk modulus 91.3 GPa, shear modulus 50.0 GPa, Young's modulus 127 GPa, Poisson's ratio 0.27."]}, "run_times": {"this_calculation": ["The learned potential PET-OMat, finite-difference Hessian to precondition DFT's relaxation, 7 runs (30 atoms): 15 to 23 s each on 4 vCPUs (AMD EPYC), summing to 2.0 min.", "VASP, revTPSS relaxation in a fixed cell for the elastic constants, 7 runs (30 atoms, 48 k-points): from 8.9 min (2 steps) to 31 min (7 steps) on 16 vCPUs (AMD EPYC), summing to 2.6 h.", "Together these used 42 vCPU-hours."]}}